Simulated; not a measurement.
{"formula": "TlAgTeO3", "space_group": "Iba2", "property": "large polarons", "method": {"name": "r²SCAN+rVV10, by Fröhlich's model and Feynman's solution of it, from the band masses, the Born charges and the vibrations at Γ, with the response to a field in r²SCAN", "program": "dft", "known_error": "In our tests on six simple semiconductors and halides, the electrons' coupling lay within 20% of the value that follows from measurements in five (listed by Devreese, arXiv:cond-mat/0004497) and was half of it in CuCl (whose measured phonon we took from memory), and holes, edges of d or f bands and compounds of Pb, Bi or Po weren't tested."}, "notes": ["Spin–orbit coupling is left out. Where an edge is made of the levels of Tl or Te, other than s levels, it can change that carrier's mass severalfold, and the other values change with the mass.", "Masses are in electron masses, at the polar phonons' energy from each band edge, and α is the Fröhlich coupling. The model leaves out short-range forces, which can trap a carrier whatever its α.", "Here k is in the reciprocal vectors of the cell that is given.", "The remaining notes are on the crystal's structure and ground state.", "r²SCAN+rVV10 puts Cu's and Ag's filled d levels too high, so such a compound's gap is typically 0.8 to 1.5 eV too narrow, and can close.", "With spin–orbit coupling a gap in r²SCAN+rVV10 is usually too narrow, so it needn't be nearer the real one than the gap without."], "caution": "The crystal's structure or ground state is in some doubt; see the notes after the results.", "structure": {"cell": {"a": 11.119, "b": 14.885, "c": 5.036}, "sites": [["Tl", "8c", 0.1172, 0.0915, 0], ["Ag", "8c", 0.1138, 0.2385, 0.4719], ["Te", "8c", 0.133, 0.3961, 0.9539], ["O", "8c", 0.1082, 0.2721, -0.0046], ["O", "8c", 0.1532, 0.3941, 0.5825], ["O", "8c", 0.2019, 0.0995, 0.536]], "relaxed_in": "r²SCAN+rVV10", "starting_structure": "a calculated one from the Materials Project"}, "values": {"electron_frohlich_coupling": 2.23, "electron_polaron_binding_meV": 66, "electron_polaron_mass_m_e": 0.97, "hole_frohlich_coupling": null, "hole_polaron_binding_meV": null, "hole_polaron_mass_m_e": null, "mean_longitudinal_polar_phonon_meV": 29}, "ground_state": {"method": "r²SCAN+rVV10", "program": "dft", "energy_above_hull_meV_per_atom": 50, "magnetic_order": "none"}, "notes_on_the_results": {"notes": ["ε∞ is 5.41 and ε₀ is 15.0, and 1/ε∞ − 1/ε₀, as a mean over directions, is 0.118. The longitudinal polar modes that screen most lie between 9 and 89 meV. One mean stands for them only roughly.", "Electrons, at a point near k = (0, 0.34, 0.4): the conductivity mass is 0.62, and α uses ⟨√m⟩² = 0.64. Summed over the polar modes, α is 2.23, and with a mean phonon of 29 meV the length √(ħ/2mω) is 14.4 Å. The polaron is bound by 66.3 meV, and its mass is 0.97.", "Holes, at a point near k = (0, 0, 0.5): their bands are flat in some direction, so they have no mass, and the model doesn't apply.", "The remaining notes are on the crystal's structure and ground state.", "The ground state's band edges weren't searched for again with spin–orbit coupling, so its gap with that may be too wide."]}, "run_times": {"this_property": ["r²SCAN+rVV10 finite-difference Γ-point phonons with their ground state (24 atoms, 40 k-points): 8.8 min on 16 vCPUs (Intel Xeon).", "r²SCAN DFPT permittivity and Born charges with their ground state (24 atoms, 40 k-points, further k-points of its own for the field's response): 74 s on 16 vCPUs (Intel Xeon).", "r²SCAN+rVV10 single point with band energies, 7 runs (24 atoms, 24 k-points): from 13 s (bands at 11 k-points) to 88 s (bands at 204 k-points) on 16 vCPUs (Intel Xeon), summing to 3.8 min.", "r²SCAN+rVV10 single point with band energies (24 atoms, 24 k-points, bands at 1 k-point): 26 s on 4 vCPUs (Intel Xeon).", "Together these used 3.7 vCPU-hours."]}}